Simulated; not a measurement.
{"formula": "IrSb2", "space_group": "P2_1/c", "property": "band gap", "method": {"name": "HSE06, without phonons or spin–orbit coupling, but for the values that name the coupling", "program": "our DFT code", "known_error": "In our tests on nine compounds of Pd, Pt or Ir without moments, none an oxide, fluoride or chloride, HSE06 missed the measured gap by 0.3 eV on average, either way."}, "notes": ["In our tests on eight semiconductors of Ru or Ir, HSE06's gaps were 0.3 eV wider than measured on average, and r²SCAN's were the nearer in six.", "HSE06's band edges were sought on its k-mesh, at points where the ground state's bands lie at or near their edges, and where its own levels pointed to a narrower gap. So a place that symmetry doesn't fix is usually taken from those bands, and is only rough.", "The change that spin–orbit coupling makes to the gap is from HSE06 made self-consistent with it.", "Coordinates of k are in the reciprocal axes of the conventional cell."], "values": {"band_gap_eV": 0.76, "gap_type": "indirect", "valence_top_at": "near k = (0.43, 0, −0.29)", "conduction_bottom_at": "near k = (0.04, 0.02, 0.2)", "least_direct_gap_eV": 1.07, "least_direct_gap_at": "near k = (0.03, 0, 0.34)", "band_gap_with_spin_orbit_eV": 0.81, "least_direct_gap_with_spin_orbit_eV": 1.1}, "structure": {"cell": {"a": 6.647, "b": 6.594, "c": 6.746, "beta": 114.76}, "sites": [["Ir", "4e", 0.2287, 0.0007, 0.21], ["Sb", "4e", 0.1555, 0.6372, 0.3225], ["Sb", "4e", 0.3505, 0.1338, 0.6223]], "relaxed_in": "r²SCAN", "starting_structure": "a calculated one from the Materials Project"}, "measured": ["The measured band gap is about 0.98 eV, at high temperatures, from electrical measurements, on a polycrystal, taken here to be of the form with space group P2_1/c (Caillat, Journal of Physics and Chemistry of Solids, 1996).", "A measured gap includes the effects of vibrations and of spin–orbit coupling, which usually narrow it, and an optical one is lower again by the exciton's binding. Where the gap is indirect, a value that isn't said to be direct or indirect may be the lowest direct gap."], "ground_state": {"method": "r²SCAN", "program": "our DFT code", "energy_above_hull_meV_per_atom": 0, "band_gap_eV": 0.56, "band_gap_with_spin_orbit_eV": 0.6, "magnetic_order": "none"}, "notes_on_the_results": {"notes": ["The remaining notes are on the crystal's structure and ground state.", "An estimate puts this formula's other structure higher. It rests on a stored DFT result in ABINIT's r²SCAN, shifted by a fit to the scale of our DFT code's r²SCAN. Only the shift depends on a structure that a learned potential relaxed."]}, "run_times": {"this_property": ["Our DFT code, HSE06 single point with band energies, 2 runs (12 atoms): 16 s (20 k-points, bands at 3 k-points) and 49 s (64 k-points, bands at 8 k-points) on 16 vCPUs (AMD EPYC).", "Our DFT code, HSE06+SOC single point with band energies (12 atoms, 20 k-points, bands at 3 k-points): 1.7 min on 32 vCPUs (AMD EPYC).", "Together these used 71 vCPU-minutes."]}}